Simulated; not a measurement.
{"formula": "VNiCuZn", "space_group": "P4mm", "property": "magnetocrystalline anisotropy and orbital moments", "method": {"name": "r²SCAN with spin–orbit coupling, in the projected form, by second variation, summed by tetrahedra", "program": "dft", "known_error": "On 20 ferromagnetic metals in our tests, given their measured structures and orders, it had the measured easy direction for 16 and the anisotropy constant within a factor of two for 10, but another order can reverse its sign. r²SCAN has no unique form for spins that can tilt. On 60 random magnets with small cells, in the DFT code but with smearing, older PAW data and coarser k-meshes, the spin–orbit part in its multicollinear form, which we trust less, differed from the projected form's by a median of 21%, and had the other sign for 6. In the projected form, second variation came within 10% of self-consistent runs for 56 of the 58 of those that had both."}, "notes": ["In the calculated order, spins are opposed in all of the V–V pairs at 2.59 Å and in none at 3.66 Å. The real crystal's pattern can be another.", "The anisotropy is for 0 K, and includes the dipolar energy. We haven't tested the orbital moments against measurements.", "The remaining notes are on the crystal's structure and ground state.", "r²SCAN can give a metal moments that are too large, or that the real one lacks, and can choose the wrong order."], "structure": {"cell": {"a": 2.588, "c": 7.232}, "sites": [["V", "1a", 0, 0, 0], ["Ni", "1b", 0.5, 0.5, 0.244], ["Cu", "1b", 0.5, 0.5, 0.7328], ["Zn", "1a", 0, 0, 0.4806]], "relaxed_in": "r²SCAN", "starting_structure": "a calculated one from the Alexandria database"}, "values": {"anisotropy_constant_MJ_per_m3": -0.06, "anisotropy_energy_meV_per_magnetic_atom": -0.018, "easy_plane_at_right_angles_to": "c", "direction_is_clear_of_the_k_point_error": true, "orbital_moments_μB": {"spins along c": {"V": -0.014}, "spins along a": {"V": -0.008}}}, "ground_state": {"method": "r²SCAN", "program": "dft", "energy_above_hull_meV_per_atom": 53, "magnetic_order": "antiferromagnetic"}, "notes_on_the_results": {"notes": ["Spin–orbit coupling is added to the collinear state by second variation. In r²SCAN the spin moments within atomic spheres are V ±1.04 μB.", "The spins lie in the plane at right angles to c. Along c they cost 0.0182 meV per magnetic atom more, so K = −0.060 MJ/m³, to within about 0.003 from the k-points and how they are summed.", "In meV per magnetic atom, the energy along a less that along c is made of −0.0275 from spin–orbit coupling in second variation with smearing, +0.0006 from removing the smearing and +0.0087 from the dipolar fields between the atoms (without a sample's shape). Half the change in each element's spin–orbit energy is V −0.0030, Ni −0.0224, Cu −0.0014, Zn −0.0004. That splits what two elements cause together equally between them, and would add up to the first part if second order were exact.", "Orbital moments are means over a site's atoms, projected on orthogonalised (Löwdin) atomic orbitals, in second variation, and positive where parallel to the atom's spin.", "The dipolar part is summed over the spin density of the run without spin–orbit coupling. It leaves out each atom's field on itself, taking an atom to be all the points that lie nearest to it. With touching spheres as the atoms, it would be +0.0092 meV per magnetic atom, in place of +0.0087.", "In its projected form, r²SCAN sees the spin density only along the direction that is being tested, so a tilt of the spins away from that direction has no exchange field.", "The finest k-mesh has 3,456 points. The directions' energies are summed on it by tetrahedra, which have no smearing but converge more slowly with the k-mesh. The density, the spin and orbital moments and the elements' shares have a Gaussian smearing of 0.1 eV. The PAW data and the cutoff, of 528 eV, are the defaults of the DFT code."]}, "run_times": {"this_property": ["r²SCAN single point (8 atoms, 432 k-points, spin-polarised): 19 s on 4 vCPUs (Intel Xeon).", "NumPy and SciPy, dipolar sum over the spin density: 2 s on 4 vCPUs (Intel Xeon).", "r²SCAN single point with force-theorem magnetic anisotropy, continued from the converged state (8 atoms, 432 k-points, 3,456-point k-mesh for the non-self-consistent bands, spin-polarised): 2.8 min on 4 vCPUs (Intel Xeon).", "Together these used 13 vCPU-minutes."]}}